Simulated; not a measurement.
{"formula": "MgTe", "space_group": "F-43m", "property": "lattice thermal conductivity", "of": {"temperature_K": 600}, "method": {"name": "the phonons' Boltzmann equation with three-phonon, four-phonon and isotope scattering, and wave-like tunnelling between branches, on forces from r²SCAN+rVV10", "program": "The DFT code, phono3py 4.13 and FourPhonon 1.3, with our own scripts for the force constants", "known_error": "In our tests near 300 K, some in PBEsol, crystals that were too anharmonic for this method or had imaginary modes came out at 0.3 to 4 times the measured value."}, "notes": ["Wavevectors q are in the reciprocal axes of the conventional cell.", "The values leave out spin–orbit coupling.", "The remaining notes are on the crystal's structure and ground state.", "The gap in r²SCAN+rVV10 is typically 20 to 30% too narrow, by our tests.", "With spin–orbit coupling a gap in r²SCAN+rVV10 is usually too narrow, so it needn't be nearer the real one than the gap without."], "caution": "Some of these results are doubtful; see the notes after them.", "values": {"conductivity_W_per_m_K": null}, "structure": {"cell": {"a": 6.441}, "sites": [["Mg", "4a", 0, 0, 0], ["Te", "4c", 0.25, 0.25, 0.25]], "relaxed_in": "r²SCAN+rVV10", "starting_structure": "a calculated one from the Open Quantum Materials Database"}, "ground_state": {"method": "r²SCAN+rVV10", "program": "dft", "energy_above_hull_meV_per_atom": 0, "magnetic_order": "none"}, "notes_on_the_results": {"notes": ["The conductivity isn't settled, since in displacements as large as thermal motion's at 600 K the cubic forces are 32.7% of the harmonic ones, and we trust force constants of the lattice at rest only up to 30%. Its phonons' widths are on average 2.5% of their frequencies. The fitted force constants give no imaginary phonon.", "The solution itself came to 6.50 W/(m K), as a mean over directions. That and the figures below may be far off, and count as no values. In our tests, crystals that were too anharmonic mostly came out at 0.4 to 0.9 times their measured conductivities, but CuI at 4 times. The force constants were fitted to the forces in 76 randomly displaced supercells, with Born charges found by perturbation theory with r²SCAN.", "The heat capacity is 1.22 MJ/(m³ K). In displacements as large as classical thermal motion's, the cubic forces are 33% of the harmonic ones. The strongest bonds set that figure, which says little of a loosely held atom. Over all the modes, most of which carry little heat, the phonons' widths are on average 2.5% of their frequencies, and would be 0.9% without four-phonon scattering. Four-phonon collisions make 31% of the scattering of those that carry the heat.", "Half of the heat is carried by phonons below 35 cm⁻¹, and nine tenths below 76, in a spectrum that reaches 291 and whose widest gap runs from 122 to 232. Half is carried by free paths of over 57 nm, in modes that hold 1.4% of the heat capacity. Half is carried by phonons that are faster than 2.1 km/s, and half by those that live longer than 22 ps. These medians follow whichever modes still carry the heat, so more scattering can raise them.", "By frequency, 30% of the heat is carried below 20 cm⁻¹, and from there, in steps of 10 cm⁻¹, the shares are 13, 12, 11, 11, 9, 6 and 3%, with 5% above 90. By branch, counted from the lowest at each wavevector, they are 24, 35, 40, 0, 0 and 1%.", "These are the 8 modes with the largest shares of the heat on this mesh of 9,261 wavevectors, each with its number of equivalent wavevectors, its frequency, speed and lifetime, and their joint share: branch 3 at q = (1/21, 1/21, 1/21), ×8, 18 cm⁻¹, 4.2 km/s, 370 ps, 9.9%; branch 3 at q = (2/21, 2/21, 0), ×12, 27 cm⁻¹, 3.8 km/s, 140 ps, 3.5%; branch 3 at q = (2/21, 0, 0), ×6, 18 cm⁻¹, 3.6 km/s, 250 ps, 3.4%; branch 3 at q = (1/7, 1/21, 1/21), ×24, 31 cm⁻¹, 3.8 km/s, 60 ps, 2.9%; branch 2 at q = (2/21, 0, 0), ×6, 11 cm⁻¹, 2.1 km/s, 500 ps, 2.4%; branch 1 at q = (2/21, 0, 0), ×6, 11 cm⁻¹, 2.1 km/s, 500 ps, 2.4%; branch 2 at q = (1/7, 1/21, 1/21), ×24, 16 cm⁻¹, 2.0 km/s, 180 ps, 2.3%; branch 2 at q = (2/21, 2/21, 0), ×12, 17 cm⁻¹, 2.3 km/s, 200 ps, 1.9%. The modes nearest Γ also stand for the longer waves that the mesh misses, so their shares, and those of the lowest frequencies, depend on the mesh. The four-phonon rates are sampled at random, so the lifetime and share of a mode that is scattered mostly that way can be far off.", "It would be 50% higher without four-phonon scattering, 2% higher with one isotope of each element, and 1% lower by relaxation times, which treat every collision as resisting the flow. Tunnelling between modes gives 1% of it, or 0.09 W/(m K), which is left out of the shares of the heat above. Tunnelling isn't calculated again for any figure in grains, with one isotope or without four-phonon scattering. Our own correction for the longest sound waves, which phono3py's mesh samples poorly, gives 10% of the conductivity. In grains of 100 nm, whose walls scatter every phonon, it is 3.48 W/(m K), or 54% as much.", "A separate calculation of its harmonic spectrum, by frozen waves, found no imaginary mode at its own wavevectors."]}, "run_times": {"this_property": ["Drawing of randomly displaced supercells: 1 s on 4 vCPUs (AMD EPYC).", "r²SCAN+rVV10 single point, 32 runs: from 6 s (28 atoms, 2×2×2 k-mesh) to 34 s (30 atoms, 20 k-points) on 16 vCPUs (AMD EPYC), summing to 6.7 min.", "r²SCAN+rVV10 single point, 48 runs: from 9 s (20 atoms, 2×2×2 k-mesh) to 24 s (18 atoms, 16 k-points) on 4 vCPUs (AMD EPYC), summing to 13 min.", "r²SCAN DFPT permittivity and Born charges with their ground state (2 atoms, 5×5×5 k-mesh, 5×5×5 k-mesh for the density and further k-points of its own for the field's response): 4 s on 4 vCPUs (Intel Xeon 6975P-C).", "phono3py and FourPhonon, phonon Boltzmann transport with three-phonon scattering and randomly sampled four-phonon processes, after a fit of force constants to given forces (2 atoms, 9,261 three-phonon q-points): 1.7 min on 16 vCPUs (AMD EPYC).", "Together these used 3.1 vCPU-hours."]}}